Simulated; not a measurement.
{"formula": "Y3Ni7Ge4", "space_group": "C2/m", "property": "Bader charges", "method": {"name": "r²SCAN, with Bader's analysis of the density", "program": "our DFT code", "known_error": "In our tests on over 100 crystals, our DFT code's and VASP's mean charges of an element differed by 0.01 e in the median, and by about 0.3 e at most, in perchlorates, where our DFT code's match a calculation with all the electrons."}, "notes": ["Sites are numbered by element in the order of the structure's list, and are given only where an element's atoms differ by 0.05 e or more.", "A Bader charge is not an oxidation state: in a salt it's usually smaller, and in an alloy it also counts how the atoms share the space.", "Our own script averages the atoms' charges, and gives any maximum of the density on a bond between two like atoms of a non-metal or metalloid to those atoms.", "Electrons between the atoms, as in an electride, count as an atom's unless the density has a maximum there."], "values": {"mean_charges_e": {"Y": 1.69, "Ni": -0.42, "Ge": -0.53}, "charges_of_unlike_sites_e": {"Ni1": -0.43, "Ni2": -0.47, "Ni3": -0.43, "Ni4": -0.37, "Ge1": -0.49, "Ge2": -0.57}, "mean_basin_volumes_Å3": {"Y": 14.1, "Ni": 14.2, "Ge": 17.6}}, "structure": {"cell": {"a": 14.943, "b": 3.987, "c": 8.794, "beta": 125.99}, "sites": [["Y", "2a", 0, 0, 0], ["Y", "4i", 0.3193, 0, 0.3107], ["Ni", "2c", 0, 0, 0.5], ["Ni", "4i", 0.128, 0, 0.8577], ["Ni", "4i", 0.315, 0, 0.6683], ["Ni", "4i", 0.4989, 0, 0.7181], ["Ge", "4i", 0.119, 0, 0.3995], ["Ge", "4i", 0.3318, 0, 0.9675]], "relaxed_in": "r²SCAN", "starting_structure": "a calculated one from the Alexandria database"}, "ground_state": {"method": "r²SCAN", "program": "our DFT code", "energy_above_hull_meV_per_atom": 43, "magnetic_order": "none"}, "run_times": {"this_property": ["Our DFT code, r²SCAN single point with Bader charges (14 atoms, 432 k-points): 36 s on 16 vCPUs (AMD EPYC)."]}}